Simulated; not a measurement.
{"formula": "(C4H4N2)(C6H2O2F4)", "space_group": "P-1", "property": "band gap", "method": {"name": "HSE06, without phonons or spin–orbit coupling, but for the values that name the coupling", "program": "dft", "known_error": ""}, "notes": ["Coordinates of k are in the reciprocal axes of the conventional cell."], "values": {"band_gap_eV": 2.86, "gap_type": "indirect", "valence_top_at": "Γ", "conduction_bottom_at": "zone-boundary point k = (0.5, 0.5, 0)", "least_direct_gap_eV": 3.21, "least_direct_gap_at": "zone-boundary point k = (0.5, 0.5, 0)", "band_gap_with_spin_orbit_eV": 2.86}, "structure": {"cell": {"a": 3.506, "b": 7.533, "c": 9.324, "alpha": 87.4, "beta": 85.11, "gamma": 77.41}, "sites": [["C", "2i", 0.025, 0.3402, 0.4325], ["C", "2i", 0.1061, 0.6428, 0.4236], ["C", "2i", 0.1381, 0.4822, 0.3505], ["C", "2i", 0.3252, 0.1606, 0.943], ["C", "2i", 0.4003, 0.0024, 0.8649], ["H", "2i", 0.1835, 0.2908, 0.8971], ["H", "2i", 0.3174, 0.3475, 0.1716], ["H", "2i", 0.3209, 0.0041, 0.7552], ["O", "2i", 0.2736, 0.4738, 0.2116], ["N", "2i", 0.4253, 0.1572, 0.0782], ["F", "2i", 0.0368, 0.1816, 0.3696], ["F", "2i", 0.213, 0.7857, 0.3526]], "relaxed_in": "r²SCAN+rVV10", "starting_structure": "a measured one from the Crystallography Open Database"}, "ground_state": {"method": "r²SCAN+rVV10", "program": "dft", "energy_above_hull_meV_per_atom": 352, "band_gap_eV": 1.8, "magnetic_order": "none"}, "notes_on_the_results": {"notes": ["Spin–orbit coupling doesn't change the gap in r²SCAN on this structure, and so is taken not to change HSE06's.", "The remaining notes are on the crystal's structure and ground state.", "Its volume ends 8% smaller than in the measured structure from which it began. The calculation leaves out thermal and zero-point expansion."]}, "run_times": {"this_property": ["HSE06 single point with band energies (24 atoms, 48 k-points, bands at 6 k-points): 13 s on 16 vCPUs (AMD EPYC).", "r²SCAN single point (24 atoms, 48 k-points): 10 s on 4 vCPUs (Intel Xeon).", "r²SCAN single point (24 atoms, 176 k-points): 7 s on 16 vCPUs (AMD EPYC).", "r²SCAN single point with band energies, 2 runs (24 atoms, 48 k-points): 7 s (bands at 153 k-points) and 7 s (bands at 61 k-points) on 16 vCPUs (AMD EPYC).", "r²SCAN+SOC single point with band energies (24 atoms, 48 k-points, with a search for the band edges over many further k-points): 23 s on 16 vCPUs (Intel Xeon).", "Together these used 16 vCPU-minutes.", "Of these, the runs added for a study of the band edges with spin–orbit coupling (methods run: r²SCAN, r²SCAN+SOC) used 12 vCPU-minutes.", "A calculation may also rest on runs that weren't added for it."]}}